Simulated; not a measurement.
{"formula": "Zn5Ga", "space_group": "P-62m", "property": "relaxed structure and formation energy", "method": {"name": "r²SCAN", "program": "dft", "known_error": "On alloys and other crystals with few anions or none in our tests, it missed measured formation enthalpies by 0.05 eV per atom and volumes by 1.5% on average. Its competing phases and elements may have used any of our builds. Put on one zero, their energies agreed within 0.13 meV per atom in nine of ten, but about one magnetic run in fifty ended in another state."}, "notes": ["The hull is built from a list of measured and predicted phases of these elements, in the same method. Most of those were relaxed by a learned potential and then loosely by DFT, which in a few left the potential's cell as it was.", "The states at the Fermi level are averaged over about 0.1 eV.", "A label such as Zn1 counts that element's sites, in the structure's order.", "The formation energy is relative to hcp Zn and α-Ga."], "caution": "Some of these results are doubtful; see the notes after them.", "structure": {"cell": {"a": 4.476, "c": 5.313}, "sites": [["Zn", "2c", "1/3", "2/3", 0], ["Zn", "3g", 0.3331, 0, 0.5], ["Ga", "1a", 0, 0, 0]], "relaxed_in": "r²SCAN", "before_relaxation": {"source": "a calculated one from the Open Quantum Materials Database", "space_group": "P-62m", "cell": {"a": 4.777, "c": 4.718}, "sites": [["Zn", "2c", "1/3", "2/3", 0], ["Zn", "3g", 0.3386, 0, 0.5], ["Ga", "1a", 0, 0, 0]]}}, "values": {"formation_energy_eV_per_atom": 0.051, "energy_above_hull_meV_per_atom": 51, "cohesive_energy_eV_per_atom": 1.65, "band_gap_eV": 0.0, "states_at_fermi_level_per_eV_per_atom": 0.23, "unenhanced_sommerfeld_coefficient_mJ_per_K2_per_mol_of_atoms": 0.54, "density_g_per_cm3": 7.15, "volume_Å3_per_atom": 15.36, "magnetic_order": "none", "dimensions_of_bonding": 3, "is_polar": false, "nearest_neighbours_Å": {"Zn–Ga": 2.58, "Zn–Zn": 2.58}, "neighbours": {"Zn1": "9 Zn (3 at 2.58 and 6 at 3.05 Å) and 3 Ga at 2.58 Å [distorted anticuboctahedron]", "Zn2": "10 Zn (2 at 2.58, 4 at 2.59 and 4 at 3.05 Å) and 2 Ga at 3.05 Å [distorted anticuboctahedron]", "Ga": "12 Zn (6 at 2.58 and 6 at 3.05 Å) [distorted anticuboctahedron]"}, "lowest_mixture_of_other_formulas": [{"formula": "Zn", "share_of_atoms": 0.833}, {"formula": "Ga", "share_of_atoms": 0.167}], "energy_above_that_mixture_meV_per_atom": 51}, "notes_on_the_results": {"notes": ["DFT reaches this structure both by itself and after a learned potential has taken the relaxation's first steps. No distortion of lower symmetry was looked for, except any that an order of spins or orbitals brings, so the crystal may be unstable against one.", "The crystal's relaxation moved far from the starting structure.", "Another structure of this formula, one from Alexandria in space group P4/mmm, is level with the crystal, and its volume is about 3% smaller.", "No lower state came from starting with parallel spins."]}, "run_times": {"relaxation_and_ground_state": ["The learned potential PET-MAD, first guess at the structure, which DFT may not use (6 atoms): 10 s on 4 vCPUs (Intel Xeon).", "r²SCAN single point, 5 runs (6 atoms): from 7 s (448 k-points, light settings) to 15 s (448 k-points, spin-polarised, light settings) on 4 vCPUs (Intel Xeon), summing to 52 s.", "r²SCAN relaxation, 4 runs (6 atoms): from 10 s (180 k-points, 4 steps) to 22 s (1,089 k-points, 7 steps) on 4 vCPUs (Intel Xeon), summing to 63 s.", "r²SCAN single point with band energies (6 atoms, 648 k-points, bands at 209 k-points): 17 s on 4 vCPUs (Intel Xeon).", "Together these used 9.5 vCPU-minutes."]}}